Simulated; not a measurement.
{"formula": "YAg3F6", "space_group": "R-3c", "property": "spin–orbit splittings at the band edges", "method": {"name": "r²SCAN with spin–orbit coupling", "program": "dft", "known_error": "In our tests on 11 semiconductors with no atom heavier than tellurium, r²SCAN's split-off energies were typically 5% under the measured ones (in Carrier and Wei, arXiv:cond-mat/0403409), while its gaps are usually too narrow, and its spin splittings have had only one test against measurement (Sakano et al., arXiv:1205.3005)."}, "notes": ["The bands, and so the gap, were made self-consistent with spin–orbit coupling, with no atom moved.", "The crystal has an inversion, which with time reversal keeps every level twofold, so no band's spins are split.", "Coordinates of k are in the reciprocal axes of the conventional cell.", "The remaining notes are on the crystal's structure and ground state.", "r²SCAN puts Cu's and Ag's filled d levels too high, so such a compound's gap is typically 1 to 2 eV too narrow, and can close."], "caution": "The crystal's structure or ground state is in some doubt; see the notes after the results.", "values": {"r²SCAN_gap_without_the_coupling_eV": 2.13, "r²SCAN_gap_with_the_coupling_eV": 2.08, "valence_top_at": "near k = (0, 0.67, 0.58)", "conduction_bottom_at": "Γ", "valence_spin_splitting_meV": 0, "valence_spin_splitting_coefficient_α_eV_Å": 0, "conduction_spin_splitting_meV": 0, "conduction_spin_splitting_coefficient_α_eV_Å": 0}, "structure": {"cell": {"a": 10.989, "c": 9.246}, "sites": [["Ag", "18e", 0.3159, 0, 0.25], ["Y", "6b", 0, 0, 0], ["F", "36f", 0.1039, 0.1968, 0.381]], "relaxed_in": "r²SCAN", "starting_structure": "a calculated one from the Alexandria database"}, "ground_state": {"method": "r²SCAN", "program": "dft", "energy_above_hull_meV_per_atom": 113, "magnetic_order": "none"}, "notes_on_the_results": {"notes": ["Without the coupling, neither edge is a threefold level that lies clear of the other bands, so no split-off energy is given.", "The remaining notes are on the crystal's structure and ground state.", "The crystal's relaxation moved far from the starting structure."]}, "run_times": {"this_property": ["r²SCAN+SOC single point with band energies (20 atoms, 54 k-points, with a search for the band edges over many further k-points): 18 s on 16 vCPUs (AMD EPYC)."]}}